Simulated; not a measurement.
{"formula": "WFe2Pt", "space_group": "P4/mmm", "property": "plasma frequency and Fermi velocity", "method": {"name": "r²SCAN", "program": "The DFT code and BoltzTraP2 26.3.1", "known_error": "In our tests on 28 metals, its plasma frequencies missed the measured ones by 13% in the median and were mostly too high, most of all in the magnets Fe and FeSn, at 1.7 and 2.6 times the measured."}, "notes": ["BoltzTraP2 interpolated the bands from 450 irreducible k-points. The sums over the Fermi surface are at 300 K, without spin–orbit coupling. The plasma frequency is Drude's, unscreened. All electrons are taken to have one mean free path λ, which isn't calculated. Correlations that make electrons heavier are left out.", "These are the figures of the magnetic order that is given, and can change much with that order.", "The remaining notes are on the crystal's structure and ground state.", "r²SCAN puts the magnetic metals Cr, Fe and Co too low in energy beside many of their compounds, so one that has been made can seem unstable, most of all where that element is among its competing phases.", "r²SCAN can give a metal moments that are too large, or that the real one lacks, and can choose the wrong order."], "values": {"plasma_frequency_eV": 4.02, "rms_fermi_velocity_1e5_m_per_s": 3.61, "resistivity_times_mean_free_path_1e-16_ohm_m2": 11.7, "lowest_plasma_frequency_eV": 4.0, "highest_plasma_frequency_eV": 4.04, "resistivity_times_mean_free_path_along_best_axis_1e-16_ohm_m2": 11.6, "resistivity_times_mean_free_path_along_worst_axis_1e-16_ohm_m2": 11.9}, "structure": {"cell": {"a": 3.927, "c": 3.487}, "sites": [["W", "1a", 0, 0, 0], ["Fe", "2e", 0, 0.5, 0.5], ["Pt", "1c", 0.5, 0.5, 0]], "relaxed_in": "r²SCAN", "starting_structure": "a calculated one from the Alexandria database"}, "ground_state": {"method": "r²SCAN", "program": "dft", "energy_above_hull_meV_per_atom": 195, "magnetic_order": "antiferromagnetic"}, "notes_on_the_results": {"notes": ["The plasma frequency is 4.04 eV in the ab plane and 4.00 along c, with a root mean square of 4.02. On their own k-mesh, these sums have 0.64 states per eV and atom at the Fermi level.", "The resistivity times λ is 11.6 × 10⁻¹⁶ Ω m² in the ab plane and 11.9 along c, with a harmonic mean of 11.7."]}, "run_times": {"this_property": ["r²SCAN single point with band energies, 5 runs (8 atoms, 810 k-points, spin-polarised): from 8 s (bands at 75 k-points) to 47 s (bands at 320 k-points) on 16 vCPUs, summing to 95 s.", "BoltzTraP2, band interpolation and Boltzmann transport, 3 runs (8 atoms, 16 bands): from 6 s (75 irreducible k-points) to 9 s (450 irreducible k-points) on 4 vCPUs (Intel Xeon), summing to 23 s.", "Together these used 27 vCPU-minutes."]}}